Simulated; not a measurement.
{"formula": "URu2Si2", "space_group": "I4/mmm", "property": "a calculation that gave no result", "of": "relaxed structure and ground state", "method": {"name": "OFR2", "program": "VASP 6.6.1", "in_general": "The crystal is relaxed with density functional theory in VASP, a plane-wave PAW code, using OFR2, a meta-GGA functional that takes the density's Laplacian in place of the orbitals' kinetic energy, with spin. DFT starts from a learned potential's guess (PET-MAD or PET-OMat) where that lies near the starting structure, and from the starting structure too where the guess goes far. A few collinear magnetic orders are tried wherever a moment survives, and the relaxation keeps the starting symmetry unless such an order lowers it. All this is at 0 K, for perfectly ordered crystals, without zero-point energy, spin–orbit coupling, a Hubbard U or long-range dispersion forces. VASP gives the energies, forces and stresses, and our own optimiser moves the atoms and the cell, with the stress corrected for the finite cutoff. In our tests 14 of 17 magnets with up to four atoms gave a result, for 4 to 38 core-hours each, and most larger ones hadn't after three hours on 16 CPUs. Its stress missed its energy's slope by enough to move the volumes of elemental H, Mn and Fe by 4 to 5%, and its forces on Zr were noisy by up to 0.08 eV/Å. Two elements that it doesn't take here converged in it to energies that seem too low by over 0.1 eV per atom, and a compound could do the same."}, "notes": ["Its times may leave out other runs that it had begun."], "structure": {"relaxed_in": null, "starting_structure": "a measured one from the Crystallography Open Database", "before_relaxation": {"space_group": "I4/mmm", "cell": {"a": 4.13, "c": 9.6}, "sites": [["U", "2a", 0, 0, 0], ["Ru", "4d", 0, 0.5, 0.25], ["Si", "4e", 0, 0, 0.371]]}}, "notes_on_the_results": {"notes": ["The electrons settled in another state when the bands were calculated."]}, "run_times": {"this_calculation": ["VASP, OFR2 single point, 7 runs (light settings): from 58 s (5 atoms, 288 k-points) to 12 min (5 atoms, 8×8×8 k-mesh, spin-polarised) on 4 vCPUs (Intel Xeon), summing to 46 min.", "VASP, OFR2 single point, 9 runs (spin-polarised): from 3.3 min (5 atoms, 600 k-points) to 1.9 h (10 atoms, 432 k-points) on 16 vCPUs, summing to 3.9 h.", "The learned potential PET-OMat, finite-difference Hessian to precondition DFT's relaxation, 8 runs: from 7 s to 12 s (both of those: 10 atoms) on 4 vCPUs, summing to 72 s.", "VASP, OFR2 relaxation, 5 runs (spin-polarised): from 34 min (5 atoms, 245 k-points, 5 steps) to 89 min (10 atoms, 128 k-points, 4 steps) on 16 vCPUs, summing to 4.9 h.", "VASP, OFR2 relaxation, 4 runs (spin-polarised): from 27 min (10 atoms, 432 k-points, 2 steps) to 3.3 h (20 atoms, 64 k-points, 11 steps) on 32 vCPUs, summing to 5.0 h.", "VASP, OFR2 single point, unfinished (20 atoms, 216 k-points, spin-polarised): 6.0 h on 16 vCPUs (AMD EPYC).", "VASP, OFR2 single point with band energies, 3 runs (5 atoms, 864 k-points, bands at 153 k-points, spin-polarised): 9.2 to 30 min each on 16 vCPUs (AMD EPYC), summing to 59 min.", "Together these used 416 vCPU-hours."]}}